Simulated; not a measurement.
{"formula": "Hf2IrGa2", "space_group": "P4/mnc", "property": "Bader charges", "method": {"name": "r²SCAN, with Bader's analysis of the density", "program": "our DFT code", "known_error": "In our tests on over 100 crystals, our DFT code's and VASP's mean charges of an element differed by 0.01 e in the median, and by about 0.3 e at most, in perchlorates, where our DFT code's match a calculation with all the electrons."}, "notes": ["A Bader charge is not an oxidation state: in a salt it's usually smaller, and in an alloy it also counts how the atoms share the space.", "Our own script averages the atoms' charges, and gives any maximum of the density on a bond between two like atoms of a non-metal or metalloid to those atoms.", "Electrons between the atoms, as in an electride, count as an atom's unless the density has a maximum there.", "The values leave out spin–orbit coupling."], "structure": {"cell": {"a": 6.567, "c": 7.92}, "sites": [["Hf", "8h", 0.1702, 0.3258, 0], ["Ir", "4e", 0, 0, 0.2972], ["Ga", "8g", 0.1333, 0.6333, 0.25]], "relaxed_in": "r²SCAN", "starting_structure": "a calculated one from the Alexandria database"}, "values": {"mean_charges_e": {"Hf": 1.54, "Ir": -1.59, "Ga": -0.75}, "mean_basin_volumes_Å3": {"Hf": 14.3, "Ir": 23.9, "Ga": 16.5}}, "ground_state": {"method": "r²SCAN", "program": "our DFT code", "energy_above_hull_meV_per_atom": 19, "magnetic_order": "none"}, "run_times": {"this_property": ["Our DFT code, r²SCAN single point with Bader charges (20 atoms, 256 k-points): 41 s on 16 vCPUs (Intel Xeon)."]}}